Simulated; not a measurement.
{"formula": "YMg3Zn4", "space_group": "P4/mmm", "property": "relaxed structure and formation energy", "method": {"name": "r²SCAN", "program": "dft", "known_error": "On alloys and other crystals with few anions or none in our tests, it missed measured formation enthalpies by 0.05 eV per atom and volumes by 1.5% on average. Its competing phases and elements may have used any of our builds. Put on one zero, their energies agreed within 0.13 meV per atom in nine of ten, but about one magnetic run in fifty ended in another state."}, "notes": ["A learned potential took the relaxation's first steps, and DFT finished it. No distortion of lower symmetry was looked for, except any that an order of spins or orbitals brings, so the crystal may be unstable against one.", "The hull is built from a list of measured and predicted phases of these elements, in the same method. Most of those were relaxed by a learned potential and then loosely by DFT, which in a few left the potential's cell as it was.", "In our tests the cohesive energies of 22 transition metals missed by 0.4 eV per atom on average, and a compound carries its elements' errors in proportion.", "The states at the Fermi level are averaged over about 0.1 eV.", "A label such as Mg1 counts that element's sites, in the structure's order.", "The formation energy is relative to hcp Y (ferromagnetic in r²SCAN, unlike the real metal; the moments lower that metal by about 40 meV per Y atom), hcp Mg and hcp Zn.", "Our list of phases has no other structure of this formula, so none was compared."], "values": {"formation_energy_eV_per_atom": -0.19, "energy_above_hull_meV_per_atom": 56, "cohesive_energy_eV_per_atom": 2.08, "band_gap_eV": 0.0, "states_at_fermi_level_per_eV_per_atom": 0.43, "unenhanced_sommerfeld_coefficient_mJ_per_K2_per_mol_of_atoms": 1.02, "density_g_per_cm3": 4.71, "volume_Å3_per_atom": 18.65, "magnetic_order": "none", "dimensions_of_bonding": 3, "is_polar": false, "nearest_neighbours_Å": {"Mg–Zn": 2.83, "Y–Zn": 2.97}, "neighbours": {"Y": "8 Zn at 2.97 Å and 4 Mg at 3.27 Å", "Mg1": "8 Zn at 2.83 Å and 4 Mg at 3.27 Å", "Mg2": "8 Zn at 2.97 Å and 4 Y at 3.27 Å", "Mg3": "8 Zn at 2.83 Å and 4 Mg at 3.27 Å", "Zn": "6 Mg (4 at 2.83 and 2 at 2.97 Å), 2 Y at 2.97 Å and 5 Zn at 3.27 Å"}, "lowest_mixture_of_other_formulas": [{"formula": "YMgZn5", "space_group": "Pnma", "share_of_atoms": 0.583, "formation_energy_eV_per_atom": -0.318, "structure_is_by_analogy": true}, {"formula": "Mg", "share_of_atoms": 0.25}, {"formula": "YMgZn2", "space_group": "Fm-3m", "share_of_atoms": 0.167, "formation_energy_eV_per_atom": -0.361, "structure_is_from": "the Materials Project"}], "energy_above_that_mixture_meV_per_atom": 56}, "structure": {"cell": {"a": 4.619, "c": 6.996}, "sites": [["Y", "1a", 0, 0, 0], ["Mg", "1b", 0, 0, 0.5], ["Mg", "1c", 0.5, 0.5, 0], ["Mg", "1d", 0.5, 0.5, 0.5], ["Zn", "4i", 0, 0.5, 0.2661]], "relaxed_in": "r²SCAN", "before_relaxation": {"source": "a calculated one from the Alexandria database", "space_group": "P4/mmm", "cell": {"a": 4.642, "c": 7.133}, "sites": [["Y", "1a", 0, 0, 0], ["Mg", "1b", 0, 0, 0.5], ["Mg", "1c", 0.5, 0.5, 0], ["Mg", "1d", 0.5, 0.5, 0.5], ["Zn", "4i", 0, 0.5, 0.2639]]}}, "notes_on_the_results": {"notes": ["No lower state came from starting with parallel or opposed spins."]}, "run_times": {"relaxation_and_ground_state": ["The learned potential PET-MAD, first guess at the structure, which DFT may not use (8 atoms): 12 s on 4 vCPUs (AMD EPYC).", "r²SCAN single point, 10 runs: from 6 s (8 atoms, 216 k-points, light settings) to 18 s (16 atoms, 128 k-points, spin-polarised, light settings) on 4 vCPUs (AMD EPYC), summing to 1.9 min.", "r²SCAN single point (16 atoms, 108 k-points, spin-polarised, light settings): 8 s on 16 vCPUs (AMD EPYC).", "r²SCAN relaxation (8 atoms, 256 k-points, 6 steps): 15 s on 4 vCPUs (AMD EPYC).", "r²SCAN single point with band energies (8 atoms, 294 k-points, bands at 157 k-points): 13 s on 4 vCPUs (AMD EPYC).", "Together these used 12 vCPU-minutes."]}}